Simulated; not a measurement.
{"series": "A metal's adatom takes a ligand from the terrace and desorbs (the metal and its face: Nb on Nb(110); the element that it takes: F; the atoms of that element that it already has: 2; its other ligands, which are O atoms: 1)", "what_changes": "the atoms of that element on the cell's terrace", "about": "These values are gathered from the members' own records, and the series may have further members that aren't given here. A pair of members is compared in the methods that have both. The methods disagree on it if two put it in opposite orders, each by more than any stated margin, and it's otherwise too close to tell if one is within that margin. Signs are counted likewise. A percentage is null where the mean size is within the margin. Agreement between methods doesn't show that they're right.", "quantities": [{"quantity": "the barrier to the ligand's uptake, from the lowest earlier minimum, in eV", "methods_and_checks": ["Plane-wave PAW DFT on slabs in the DFT code, with no zero-point terms. A learned potential proposed the structures, r²SCAN+rVV10 converged them, and any other method is a single point on those. This sort of step hasn't been checked against measurements. In a related check of 14 measured bonds of H, O, Cl and I atoms to metals, r²SCAN+rVV10 overbound by a mean 12% (28% in the four with a halogen), where RPBE erred by 5%. RPBE has no dispersion term, so can put a state that dispersion binds, as it does a large adsorbed molecule, far too high. The methods' agreement is therefore also counted without it. Each member's path starts from just one arrangement. So a difference of several tenths of an eV, or as much as a barrier itself, may only reflect the side from which the ligand comes, or a missed path."], "members": [{"member": "1", "note": "Its own record lists a doubt. Its saddle is very loose, or another motion's. The barrier counts from before a move of 3.3 Å to the path's start, whose own saddle wasn't located. Its path ends 0.20 eV above the lowest adsorbed product found. ", "r²SCAN+rVV10": 0.66, "rev-vdW-DF2": 0.6, "RPBE": 0.55}, {"member": "4", "note": "Its own record lists a doubt. It counts from a form of the surface 0.19 eV below the prepared one. Its path ends 0.37 eV above the lowest adsorbed product found.", "r²SCAN+rVV10": 0.69, "rev-vdW-DF2": 0.61, "RPBE": 0.74}, {"member": "9", "note": "Its own record lists a doubt. It counts from a form of the surface 0.58 eV below the prepared one. Its path ends 0.37 eV above the lowest adsorbed product found.", "r²SCAN+rVV10": 0.58, "rev-vdW-DF2": 0.5, "RPBE": 0.51}], "agreement": {"margin": 0.03, "all methods but RPBE": {"on_each_member's_sign": {"agree": 3, "disagree": 0}, "on_each_pair's_order": {"agree": 2, "disagree": 0, "too_close_to_tell": 1}}, "all methods": {"on_each_member's_sign": {"agree": 3, "disagree": 0}, "on_each_pair's_order": {"agree": 2, "disagree": 0, "too_close_to_tell": 1}}, "rev-vdW-DF2 against r²SCAN+rVV10": {"on_each_member's_sign": {"agree": 3, "disagree": 0}, "on_each_pair's_order": {"agree": 2, "disagree": 0, "too_close_to_tell": 1}, "mean_difference": -0.0733, "mean_absolute_difference_as_percent_of_the_mean_size": 11.4, "mean_absolute_difference_in_changes_between_members_as_percent_of_their_mean_size": 18.2}, "RPBE against r²SCAN+rVV10": {"on_each_member's_sign": {"agree": 3, "disagree": 0}, "on_each_pair's_order": {"agree": 2, "disagree": 0, "too_close_to_tell": 1}, "mean_difference": -0.0433, "mean_absolute_difference_as_percent_of_the_mean_size": 11.9, "mean_absolute_difference_in_changes_between_members_as_percent_of_their_mean_size": 145.5}}}, {"quantity": "the reaction energy of the ligand's uptake, to the lowest adsorbed product found, in eV", "methods_and_checks": ["Plane-wave PAW DFT on slabs in the DFT code, with no zero-point terms. A learned potential proposed the structures, r²SCAN+rVV10 converged them, and any other method is a single point on those. This sort of step hasn't been checked against measurements. In a related check of 14 measured bonds of H, O, Cl and I atoms to metals, r²SCAN+rVV10 overbound by a mean 12% (28% in the four with a halogen), where RPBE erred by 5%. RPBE has no dispersion term, so can put a state that dispersion binds, as it does a large adsorbed molecule, far too high. The methods' agreement is therefore also counted without it."], "members": [{"member": "1", "note": "Its own record lists a doubt.", "r²SCAN+rVV10": 0.33, "rev-vdW-DF2": 0.29, "RPBE": 0.23}, {"member": "4", "note": "Its own record lists a doubt. It counts from a form of the surface 0.19 eV below the prepared one.", "r²SCAN+rVV10": 0.28, "rev-vdW-DF2": 0.23}, {"member": "9", "note": "Its own record lists a doubt. It counts from a form of the surface 0.58 eV below the prepared one.", "r²SCAN+rVV10": 0.09, "rev-vdW-DF2": 0.04, "RPBE": 0.03}]}, {"quantity": "the desorption energy of the lowest adsorbed product found, in eV", "methods_and_checks": ["Plane-wave PAW DFT on slabs in the DFT code, with no zero-point terms. A learned potential proposed the structures, r²SCAN+rVV10 converged them, and any other method is a single point on those. This sort of step hasn't been checked against measurements. In a related check of 14 measured bonds of H, O, Cl and I atoms to metals, r²SCAN+rVV10 overbound by a mean 12% (28% in the four with a halogen), where RPBE erred by 5%. RPBE has no dispersion term, so can put a state that dispersion binds, as it does a large adsorbed molecule, far too high. The methods' agreement is therefore also counted without it."], "members": [{"member": "1", "note": "Its own record lists a doubt.", "r²SCAN+rVV10": 3.65, "rev-vdW-DF2": 3.02, "RPBE": 1.65}, {"member": "4", "note": "Its own record lists a doubt.", "r²SCAN+rVV10": 3.81, "rev-vdW-DF2": 3.14, "RPBE": 1.62}, {"member": "9", "note": "Its own record lists a doubt.", "r²SCAN+rVV10": 3.58, "rev-vdW-DF2": 2.92, "RPBE": 1.35}], "agreement": {"margin": 0.03, "all methods but RPBE": {"on_each_member's_sign": {"agree": 3, "disagree": 0}, "on_each_pair's_order": {"agree": 3, "disagree": 0}}, "all methods": {"on_each_member's_sign": {"agree": 3, "disagree": 0}, "on_each_pair's_order": {"agree": 2, "disagree": 0, "too_close_to_tell": 1}}, "rev-vdW-DF2 against r²SCAN+rVV10": {"on_each_member's_sign": {"agree": 3, "disagree": 0}, "on_each_pair's_order": {"agree": 3, "disagree": 0}, "mean_difference": -0.653, "mean_absolute_difference_as_percent_of_the_mean_size": 17.8, "mean_absolute_difference_in_changes_between_members_as_percent_of_their_mean_size": 17.4}, "RPBE against r²SCAN+rVV10": {"on_each_member's_sign": {"agree": 3, "disagree": 0}, "on_each_pair's_order": {"agree": 2, "disagree": 0, "too_close_to_tell": 1}, "mean_difference": -2.14, "mean_absolute_difference_as_percent_of_the_mean_size": 58.2, "mean_absolute_difference_in_changes_between_members_as_percent_of_their_mean_size": 100.0}}}, {"quantity": "the reaction energy, to the product in the gas, in eV", "methods_and_checks": ["Plane-wave PAW DFT on slabs in the DFT code, with no zero-point terms. A learned potential proposed the structures, r²SCAN+rVV10 converged them, and any other method is a single point on those. This sort of step hasn't been checked against measurements. In a related check of 14 measured bonds of H, O, Cl and I atoms to metals, r²SCAN+rVV10 overbound by a mean 12% (28% in the four with a halogen), where RPBE erred by 5%. RPBE has no dispersion term, so can put a state that dispersion binds, as it does a large adsorbed molecule, far too high. The methods' agreement is therefore also counted without it."], "members": [{"member": "1", "note": "Its own record lists a doubt.", "r²SCAN+rVV10": 3.98, "rev-vdW-DF2": 3.3, "RPBE": 1.88}, {"member": "4", "note": "Its own record lists a doubt. It counts from a form of the surface 0.19 eV below the prepared one.", "r²SCAN+rVV10": 4.09, "rev-vdW-DF2": 3.37, "RPBE": 2.03}, {"member": "9", "note": "Its own record lists a doubt. It counts from a form of the surface 0.58 eV below the prepared one.", "r²SCAN+rVV10": 3.67, "rev-vdW-DF2": 2.96, "RPBE": 1.39}], "agreement": {"margin": 0.03, "all methods but RPBE": {"on_each_member's_sign": {"agree": 3, "disagree": 0}, "on_each_pair's_order": {"agree": 3, "disagree": 0}}, "all methods": {"on_each_member's_sign": {"agree": 3, "disagree": 0}, "on_each_pair's_order": {"agree": 3, "disagree": 0}}, "rev-vdW-DF2 against r²SCAN+rVV10": {"on_each_member's_sign": {"agree": 3, "disagree": 0}, "on_each_pair's_order": {"agree": 3, "disagree": 0}, "mean_difference": -0.703, "mean_absolute_difference_as_percent_of_the_mean_size": 18.0, "mean_absolute_difference_in_changes_between_members_as_percent_of_their_mean_size": 9.5}, "RPBE against r²SCAN+rVV10": {"on_each_member's_sign": {"agree": 3, "disagree": 0}, "on_each_pair's_order": {"agree": 3, "disagree": 0}, "mean_difference": -2.15, "mean_absolute_difference_as_percent_of_the_mean_size": 54.9, "mean_absolute_difference_in_changes_between_members_as_percent_of_their_mean_size": 52.4}}}]}